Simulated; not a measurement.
{"formula": "C9H6F3N", "space_group": "P2_1/c", "property": "orbital make-up of the electronic states", "method": {"name": "r²SCAN+rVV10, with Löwdin's projections of the states", "program": "our DFT code", "known_error": "In our tests on 61 crystals, our DFT code and VASP agreed within 0.05 eV on a centre and 1 point on a share nine times in ten, but another choice of orbitals often changes a share by 10 to 60% of itself, and typically moves a centre by 0.1 eV, or by 0.3 for an early metal's d and 0.7 for a metal's p."}, "notes": ["Our DFT code projects the states on free atoms' orbitals, made orthogonal by Löwdin's method, and our own script averages over energy, so counts and shares are approximate.", "A shell's centre is the mean energy of the middle 80% of its filled states, over all its element's atoms, and its marks are the means around their 10% and 90% points. Its count includes its share of the bonds, so a formally empty shell has one too.", "What a shell has below the lowest energy that is counted, as in the 2s bands of N, O and F, is left out, so its count can be short.", "Energies are from the valence-band top, and states are counted down to −12 eV. A shell may have gaps between its marks, so its centre is a mean and needn't be a level. Weight in a distant band can pull a mark far out, and the centre too.", "The shares of the highest filled and the lowest empty state are means over any states that are degenerate with them. Those within 0.3 eV can differ, since a flatter band nearby can outweigh that state.", "The rest of the states lies in shells that aren't named, such as most elements' outer s, or in no orbital, as between the atoms.", "The remaining notes are on the crystal's structure and ground state.", "In a crystal of molecules, the gap in r²SCAN+rVV10 was typically 35 to 45% narrower than by G₀W₀ in our tests."], "structure": {"cell": {"a": 11.512, "b": 5.53, "c": 16.153, "beta": 133.32}, "sites": [["C", "4e", 0.0643, 0.1864, 0.3758], ["C", "4e", 0.1446, 0.0818, 0.9181], ["C", "4e", 0.1779, 0.1445, 0.09], ["C", "4e", 0.2089, 0.0121, 0.0337], ["C", "4e", 0.2339, 0.0647, 0.1936], ["C", "4e", 0.2982, 0.7004, 0.5828], ["C", "4e", 0.3196, 0.65, 0.7404], ["C", "4e", 0.3531, 0.7176, 0.1855], ["C", "4e", 0.3815, 0.7339, 0.8524], ["H", "4e", 0.0608, 0.5574, 0.356], ["H", "4e", 0.1082, 0.1904, 0.5531], ["H", "4e", 0.2082, 0.1698, 0.236], ["H", "4e", 0.2407, 0.0845, 0.9193], ["H", "4e", 0.3234, 0.6967, 0.0396], ["H", "4e", 0.4206, 0.551, 0.2225], ["N", "4e", 0.0005, 0.0016, 0.342], ["F", "4e", 0.2889, 0.6615, 0.8705], ["F", "4e", 0.3941, 0.5233, 0.3637], ["F", "4e", 0.4699, 0.1465, 0.5593]], "relaxed_in": "r²SCAN+rVV10", "starting_structure": "a measured one from the Crystallography Open Database"}, "values": {"filled_shells": {"C 2p": {"electrons_per_atom": 2.7, "centre_eV": -4.37, "lower_mark_eV": -9.1, "upper_mark_eV": -0.5}, "H 1s": {"electrons_per_atom": 0.7, "centre_eV": -4.97, "lower_mark_eV": -8.9, "upper_mark_eV": -2.2}, "N 2p": {"electrons_per_atom": 3.5, "centre_eV": -2.43, "lower_mark_eV": -3.8, "upper_mark_eV": -1.8}, "F 2p": {"electrons_per_atom": 5.3, "centre_eV": -5.49, "lower_mark_eV": -9.3, "upper_mark_eV": -3.5}}, "shares_within_0.3_eV_of_the_valence_band_top_percent": {"C 2p": 93, "H 1s": 3, "F 2p": 2, "N 2p": 1, "the rest": 1}, "shares_within_0.3_eV_of_the_conduction_band_bottom_percent": {"C 2p": 88, "H 1s": 3, "F 2p": 3, "N 2p": 1, "the rest": 6}, "shares_of_the_highest_filled_state_percent": {"C 2p": 97, "H 1s": 1, "F 2p": 1, "the rest": 1}, "shares_of_the_lowest_empty_state_percent": {"C 2p": 85, "H 1s": 5, "F 2p": 3, "N 2p": 1, "the rest": 7}}, "ground_state": {"method": "r²SCAN+rVV10", "program": "our DFT code", "energy_above_hull_meV_per_atom": 321, "magnetic_order": "none"}, "notes_on_the_results": {"notes": ["The remaining notes are on the crystal's structure and ground state.", "Its volume ends 7% smaller than in the measured structure from which it began. The calculation leaves out thermal and zero-point expansion."]}, "run_times": {"this_property": ["Our DFT code, r²SCAN+rVV10 single point with density of states (76 atoms, 45 k-points, 250-point k-mesh for the density of states): 3.3 min on 16 vCPUs (Intel Xeon)."]}}